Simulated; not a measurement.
{"formula": "SrPbMnBr6", "space_group": "P-31c", "property": "magnetocrystalline anisotropy and orbital moments", "method": {"name": "r²SCAN with spin–orbit coupling, in the projected form, by second variation", "program": "dft", "known_error": "On insulators with first-row d³ or high-spin d⁵ ions in our tests, it missed the measured anisotropy by up to 0.35 meV per magnetic atom. On eight of those in the DFT code, second variation missed by up to 0.13 meV, which was half of that crystal's measured value, and gave the wrong sign for one with a tiny anisotropy. r²SCAN has no unique form for spins that can tilt. On 60 random magnets with small cells, in the DFT code but with older PAW data and coarser k-meshes, the spin–orbit part in its multicollinear form, which we trust less, differed from the projected form's by a median of 21%, and had the other sign for 6. In the projected form, second variation came within 10% of self-consistent runs for 56 of the 58 of those that had both."}, "notes": ["Spin–orbit coupling is added to the collinear state by second variation. In r²SCAN the spin moments within atomic spheres are Mn ±4.51 μB. This calculation leaves out the U, so its moments and gap differ from the ground state's. Without spin–orbit coupling, and on a rough k-mesh, the gap is about 3.3 eV.", "With so heavy an element, second variation can be a third off a self-consistent result.", "The anisotropy is for 0 K, and includes the dipolar energy. We haven't tested the orbital moments against measurements.", "The remaining notes are on the crystal's structure and ground state.", "In our tests on five chlorides and bromides, the gap in r²SCAN with a U was up to 1.5 eV too narrow.", "With spin–orbit coupling a gap in r²SCAN+U+rVV10 is usually too narrow, so it needn't be nearer the real one than the gap without.", "r²SCAN+U+rVV10 can choose the wrong magnetic order, or give one to a crystal that really has none."], "caution": "Some of these results are doubtful; see the notes after them.", "values": {"anisotropy_constant_MJ_per_m3": -0.062, "anisotropy_energy_meV_per_magnetic_atom": -0.12, "easy_plane_at_right_angles_to": "c", "direction_is_clear_of_the_known_error": false, "orbital_moments_μB": {"spins along c": {"Mn": 0.013}, "spins along [1 −1 0]": {"Mn": 0.013}}}, "structure": {"cell": {"a": 7.315, "c": 12.768}, "sites": [["Sr", "2c", "1/3", "2/3", 0.25], ["Pb", "2b", 0, 0, 0], ["Mn", "2d", "2/3", "1/3", 0.25], ["Br", "12i", 0.0344, 0.3663, 0.6265]], "relaxed_in": "r²SCAN+U+rVV10 (U = 1.7 eV on Mn)", "starting_structure": "a calculated one from the Alexandria database"}, "ground_state": {"method": "r²SCAN+U+rVV10", "program": "dft", "energy_above_hull_meV_per_atom": 56, "magnetic_order": "antiferromagnetic"}, "notes_on_the_results": {"notes": ["In the calculated order, spins are parallel out to 7.32 Å, and opposed in all of the Mn–Mn pairs at 7.65 Å and in all at 10.59 Å. The real crystal's pattern can be another.", "The spins come out lying in the plane at right angles to c. Along c they cost 0.115 meV per magnetic atom more, so K = −0.062 MJ/m³. In our tests on insulators semilocal functionals have missed by as much as this K, so which direction is easiest is in some doubt.", "In meV per magnetic atom, the energy along [1 −1 0] less that along c is made of −0.089 from spin–orbit coupling in second variation and −0.026 from the dipolar fields between the atoms (without a sample's shape). Half the change in each element's spin–orbit energy is Sr +0.000, Pb −0.049, Mn −0.036, Br −0.011. That splits what two elements cause together equally between them, and would add up to the first part if second order were exact.", "Orbital moments are means over a site's atoms, projected on orthogonalised (Löwdin) atomic orbitals, in second variation, and positive where parallel to the atom's spin.", "The dipolar part is summed over the spin density of the run without spin–orbit coupling. It leaves out each atom's field on itself, taking an atom to be all the points that lie nearest to it.", "In its projected form, r²SCAN sees the spin density only along the direction that is being tested, so a tilt of the spins away from that direction has no exchange field.", "The finest k-mesh has 256 points, with a smearing of 0.05 eV. The directions are compared by their free energies at that smearing. The PAW data and the cutoff, of 528 eV, are the defaults of the DFT code.", "The remaining notes are on the crystal's structure and ground state.", "The spins lie 7.3 Å or more apart and hardly couple, so they would be paramagnetic at all but the lowest temperatures."]}, "run_times": {"this_property": ["r²SCAN single point (18 atoms, 32 k-points, spin-polarised): 17 s on 8 vCPUs (Intel Xeon).", "NumPy and SciPy, dipolar sum over the spin density: 19 s on 8 vCPUs (Intel Xeon).", "r²SCAN single point with force-theorem magnetic anisotropy, continued from the converged state, 2 runs (18 atoms, 32 k-points, spin-polarised): 41 s and 2.2 min (256-point k-mesh for the non-self-consistent bands) on 8 vCPUs (Intel Xeon).", "Together these used 28 vCPU-minutes."]}}